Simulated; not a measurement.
{"formula": "Bi3AsTe6", "space_group": "R3m", "property": "effective masses", "method": {"name": "HSE06 with spin–orbit coupling and without phonons, as the bare bands' conductivity masses, averaged over each edge's carriers at 300 K", "program": "dft"}, "notes": ["Coordinates of k are in the reciprocal axes of the conventional cell.", "The remaining notes are on the crystal's structure and ground state.", "Without spin–orbit coupling, the gap in r²SCAN+rVV10 of a compound of Pb, Bi or Po can be far wider than the real one, as it is in PbTe and Bi₂Te₃.", "With spin–orbit coupling a gap in r²SCAN+rVV10 is usually too narrow, so it needn't be nearer the real one than the gap without."], "caution": "Some of these results are doubtful; see the notes after them.", "structure": {"cell": {"a": 4.304, "c": 62.139}, "sites": [["Bi", "3a", 0, 0, 0], ["Bi", "3a", 0, 0, 0.1056], ["Bi", "3a", 0, 0, 0.506], ["As", "3a", 0, 0, 0.6049], ["Te", "3a", 0, 0, 0.2009], ["Te", "3a", 0, 0, 0.2998], ["Te", "3a", 0, 0, 0.4107], ["Te", "3a", 0, 0, 0.6952], ["Te", "3a", 0, 0, 0.8058], ["Te", "3a", 0, 0, 0.9148]], "relaxed_in": "r²SCAN+rVV10", "starting_structure": "a calculated one, made by putting other elements into a structure from the Materials Project or the Crystallography Open Database and relaxing it with the learned potential PET-OMat"}, "values": {"electron_mass_mₑ": 0.13, "electron_mass_in_the_lightest_direction_mₑ": 0.09, "electron_mass_in_the_heaviest_direction_mₑ": 2.2, "electron_density_of_states_mass_mₑ": 0.27, "effective_density_of_conduction_states_at_300_K_per_cm3": 3.5e+18, "hole_mass_mₑ": 0.18, "hole_mass_in_the_lightest_direction_mₑ": 0.15, "hole_mass_in_the_heaviest_direction_mₑ": 0.33, "hole_density_of_states_mass_mₑ": 0.63, "effective_density_of_valence_states_at_300_K_per_cm3": 1.3e+19}, "ground_state": {"method": "r²SCAN+rVV10", "program": "dft", "energy_above_hull_meV_per_atom": 21, "magnetic_order": "none"}, "notes_on_the_results": {"notes": ["Electrons at 300 K, from the DFT code's levels in HSE06, with spin–orbit coupling. The sums are on a k-mesh of 52,272 points, which is filled where there are carriers. HSE06's levels were found at 130 distinct points, and give a gap of 0.07 eV. The electrons lie in one valley that takes in k = (0, 0, 1.12) and the points equivalent to it.", "Over all their valleys, the conductivity mass is 0.090 mₑ in the ab plane and 2.15 along c, with a harmonic mean of 0.13. The density-of-states mass is 0.27 mₑ, and so the complexity factor is 2.9, which is that mass over the conductivity mass's harmonic mean in all three directions, both unrounded, to the power 3/2. Among the calculated states within 0.1 eV of the edge, the next band lies at least 0.05 eV higher at the same wavevector.", "By our limits, HSE06 was made self-consistent on a thinned k-mesh here. In our tests such a mesh left light masses up to 7% off where the direct gap was under 0.8 eV.", "The least direct gap is only 0.15 eV. Light masses often go nearly as that gap, and then share HSE06's error in it. Their mean at 300 K can be well above the mass at the edge itself.", "Holes at 300 K, from the DFT code's levels in HSE06, with spin–orbit coupling. The sums are on a k-mesh of 109,512 points, which is filled where there are carriers. HSE06's levels were found at 1,519 distinct points, and give a gap of 0.07 eV. The holes lie in six valleys near k = (0, 0.08, 0.76). At the edge the first two levels, usually one band's two spins, lie 0.01 eV apart. The density-of-states mass allows for that, and the distance to the next band is taken from their mean.", "Over all their valleys, the conductivity mass is 0.15 mₑ in the ab plane and 0.33 along c, with a harmonic mean of 0.18. The density-of-states mass is 0.63 mₑ, and so the complexity factor is 6.4, which is that mass over the conductivity mass's harmonic mean in all three directions, both unrounded, to the power 3/2. Among the calculated states within 0.1 eV of the edge, the next band lies at least 0.02 eV lower at the same wavevector."], "on_the_method": {"known_error": "We have no test on so narrow a gap, and in our tests on 15 crystals without moments and with gaps over 1 eV, HSE06's electron masses were typically 10% from the measured ones, while holes' are less sure."}}, "run_times": {"this_property": ["HSE06 single point with band energies (10 atoms, 49 k-points, bands at 3 k-points): 51 s on 16 vCPUs (AMD EPYC).", "r²SCAN single point with band energies, 2 runs (10 atoms, 25 k-points, bands at 55 k-points): 40 to 41 s each on 4 vCPUs (AMD EPYC).", "r²SCAN+SOC single point with band energies, 56 runs (10 atoms, 25 k-points): from 13 s (bands at 3 k-points) to 71 s (bands at 48 k-points) on 32 vCPUs (AMD EPYC), summing to 41 min.", "HSE06+SOC single point with band energies, 217 runs (10 atoms, 25 k-points): from 2.1 min (bands at 3 k-points) to 9.3 min (bands at 8 k-points) on 32 vCPUs, summing to 15 h.", "Together these used 495 vCPU-hours."]}}